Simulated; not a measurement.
{"formula": "Cs2SbHCl6", "space_group": "Cm", "property": "electric field gradients and quadrupole couplings", "method": {"name": "r²SCAN+rVV10", "program": "dft", "known_error": "In our tests on 74 crystals, 83 quadrupole couplings of various elements lay typically 10% from the measured ones, and within 25% four times in five, though small ones can be far off."}, "notes": ["The gradients are for atoms at rest. Vzz is the tensor's principal value of largest size. A coupling is the size of eQVzz/h, for the isotope's tabulated quadrupole moment Q (Stone, IAEA, INDC(NDS)-0833, 2021). A site's number counts its element's sites in the structure's order.", "Spin–orbit coupling is left out, which can move the gradients at and beside Sb. In our tests it moved some heavy elements' by next to nothing, and Bi's in Bi₂Se₃ by over half.", "Our tests had no ²H.", "The remaining notes are on the crystal's structure and ground state.", "The gap of a halide in r²SCAN+rVV10 is typically 25 to 35% too narrow, by our tests."], "caution": "Some of these results are doubtful; see the notes after them.", "values": {"sites": {"Cs": {"Vzz_1e21_V_per_m2": 2.87, "asymmetry": 0.84, "isotope": "133Cs", "quadrupole_coupling_size_MHz": 0.238, "highest_NQR_line_MHz": 0.047}, "Sb": {"Vzz_1e21_V_per_m2": -9.97, "asymmetry": 0.58, "isotope": "121Sb", "quadrupole_coupling_size_MHz": 131, "highest_NQR_line_MHz": 37.1}, "H": {"Vzz_1e21_V_per_m2": 0.68, "asymmetry": 0.0, "isotope": "2H", "quadrupole_coupling_size_MHz": 0.047, "highest_NQR_line_MHz": 0.035}, "Cl1": {"Vzz_1e21_V_per_m2": 15.8, "asymmetry": 0.04, "Vzz_axis": "towards a neighbouring Sb", "isotope": "35Cl", "quadrupole_coupling_size_MHz": 31.2, "highest_NQR_line_MHz": 15.6}, "Cl2": {"Vzz_1e21_V_per_m2": 16.6, "asymmetry": 0.03, "Vzz_axis": "along a (towards a neighbouring Sb)", "isotope": "35Cl", "quadrupole_coupling_size_MHz": 32.9, "highest_NQR_line_MHz": 16.4}, "Cl3": {"Vzz_1e21_V_per_m2": 16.1, "asymmetry": 0.14, "Vzz_axis": "towards a neighbouring H", "isotope": "35Cl", "quadrupole_coupling_size_MHz": 31.9, "highest_NQR_line_MHz": 16.0}, "Cl4": {"Vzz_1e21_V_per_m2": 13.0, "asymmetry": 0.21, "Vzz_axis": "towards a neighbouring H", "isotope": "35Cl", "quadrupole_coupling_size_MHz": 25.7, "highest_NQR_line_MHz": 12.9}, "Cl5": {"Vzz_1e21_V_per_m2": 9.27, "asymmetry": 0.01, "Vzz_axis": "along b (towards a neighbouring Sb)", "isotope": "35Cl", "quadrupole_coupling_size_MHz": 18.3, "highest_NQR_line_MHz": 9.15}}}, "structure": {"cell": {"a": 10.268, "b": 11.008, "c": 7.199, "beta": 133.99}, "sites": [["Cs", "4b", 0, 0.2443, 0], ["Sb", "2a", 0.4958, 0, 0.4963], ["H", "2a", 0.7966, 0, 0.2969], ["Cl", "2a", 0.266, 0, 0.0222], ["Cl", "2a", 0.2683, 0, 0.5165], ["Cl", "2a", 0.7891, 0, 0.4982], ["Cl", "2a", 0.7857, 0, 0.0647], ["Cl", "4b", 0.497, 0.238, 0.497]], "relaxed_in": "r²SCAN+rVV10", "starting_structure": "a calculated one from the Alexandria database"}, "ground_state": {"method": "r²SCAN+rVV10", "program": "dft", "energy_above_hull_meV_per_atom": 12, "magnetic_order": "none"}, "notes_on_the_results": {"notes": ["By Löwdin's projections, Cl1's p orbital along the axis of Vzz holds 1.59 electrons, and the two across it 1.89 each on average; Cl2's p orbital along the axis of Vzz holds 1.58 electrons, and the two across it 1.89 each on average; Cl3's p orbital along the axis of Vzz holds 1.57 electrons, and the two across it 1.90 each on average. These counts move charge from anions to cations, so they compare only between sites with like neighbours, and to about 0.03 electron. In our tests such counts followed large changes of a gradient, but not always those of about 10%.", "Where the asymmetry is near 1, Vzz's sign and axis say little.", "The remaining notes are on the crystal's structure and ground state.", "The crystal's relaxation moved far from the starting structure."]}, "run_times": {"this_property": ["r²SCAN+rVV10 single point with electric field gradients (10 atoms, 128 k-points): 61 s on 4 vCPUs (Intel Xeon).", "r²SCAN+rVV10 single point (10 atoms, 128 k-points): 82 s on 4 vCPUs (Intel Xeon).", "Together these used 9.5 vCPU-minutes."]}}